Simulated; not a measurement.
{"formula": "BaZrN2", "space_group": "P4/nmm", "property": "point defect", "of": {"defect": "O on N's site", "site": ["N", "2c", 0.25, 0.25, 0.6755]}, "method": {"name": "HSE06 supercell at one k-point, with the atoms held where r²SCAN left them after a search in PBEsol, and corrected for its size", "program": "VASP 6.6.1, with our DFT code for the band gap and the permittivities, and pydefect 0.10.1 for the correction", "known_error": "Twenty donors' levels were 0.13 eV from measured ones on average, but the eight deeper than 0.1 eV were 0.3 off and the worst 1.2."}, "notes": ["Only the nearest neighbours are listed, so longer bonds may be left out.", "A shallow level's depth isn't the hybrid's own, since the model takes its mass and permittivity from the study in r²SCAN.", "The remaining notes are on the crystal's structure and ground state.", "The gap in r²SCAN is typically 20 to 30% too narrow, by our tests."], "caution": "Some of these results are doubtful; see the notes after them.", "values": {"host_band_gap_eV": 2.07, "stable_charges": [1, 0], "transition_levels": [{"charges": "+1/0", "above_valence_band_eV": 2.07, "below_conduction_band_eV": 0.0, "kind": "shallow donor"}]}, "structure": {"origin_choice": 2, "cell": {"a": 4.17, "c": 8.404}, "sites": [["Ba", "2c", 0.25, 0.25, 0.3481], ["Zr", "2c", 0.25, 0.25, 0.9124], ["N", "2a", 0.75, 0.25, 0], ["N", "2c", 0.25, 0.25, 0.6755]], "relaxed_in": "r²SCAN", "starting_structure": "a calculated one from the Materials Project"}, "ground_state": {"method": "r²SCAN", "program": "our DFT code", "energy_above_hull_meV_per_atom": 0, "magnetic_order": "none"}, "notes_on_the_results": {"notes": ["Charges from +1 to −1 were calculated, in a supercell of 64 atoms whose images lie 11.8 Å apart. There, at one mean-value k-point, away from Γ, VASP relaxed eight defect structures with PBEsol, and then, with r²SCAN, the best at each charge that the defect held. A relaxation stops, often at its first step in the second functional, once it is predicted to gain under 4 meV more in the first or 8 meV in the second, and that gain is counted. One that runs out of steps may have up to 50 meV left. The size correction (after Kumagai and Oba) uses a static permittivity of 22 to 34 by axis. Of two sites it is on the one that is lowest at a charge of +1, by 0.89 eV in PBEsol. Its other charges were started only there, and on another site its levels may differ.", "VASP then ran HSE06 on two of the defect's structures and on the perfect cell, with the atoms held. Those are the states that were stable in r²SCAN or might become so, and the hybrid hasn't tested any other charge. The valence-band top is the perfect cell's highest level, moved by r²SCAN's step from its k-point to the true top, and the gap of 2.1 eV is HSE06's by our DFT code.", "As the Fermi level rises through the gap, the defect's charge goes from +1 to 0. (+1/0) is shallow: no deeper state of its electron was found, and a hydrogen-like model with a calculated band mass of 0.33 free-electron masses binds it by under 0.01 eV. No negative state was found to be stable in the gap.", "Counting from the valence-band top, the study from r²SCAN's energies, in the same gap, has (+1/0) shallow, under 0.01 eV from the conduction-band bottom by a hydrogen-like model.", "At a charge of +1, it has 1 Zr at 1.99 Å and 1 Ba at 2.76 Å, where N had 1 Zr at 1.99 Å and 1 Ba at 2.75 Å.", "In HSE06 some of the charge is in a band at a charge of 0, so that state is left out.", "At a charge of −1 the extra electrons spread widely from each of the search's usual starting structures that settled in PBEsol, whose conduction band lies too low. So three distorted starting structures were relaxed again at a k-point where that band lies 0.85 eV higher. None gave a settled structure with those electrons localised in the gap. A DX centre isn't ruled out.", "These further numbers aren't settled. A state at a charge of 0 isn't counted, since some of the charge is in a band. If it is counted, then by HSE06's own states, at +1 and 0, (+1/0) lies 0.25 eV inside the conduction band. The energy of so spread an electron depends on the cell. At its one k-point, the perfect crystal's lowest empty level lies 0.47 eV above the conduction-band bottom, and the electron gains up to 0.11 eV by exchange with itself.", "The remaining notes are on the crystal's structure and ground state.", "Learned potentials relaxed some other structures of this formula and put them higher, and DFT didn't calculate them, so one may still be lower."]}, "run_times": {"this_property": ["Our DFT code, r²SCAN single point (8 atoms, 64 k-points): 3 s on 4 vCPUs (Intel Xeon 6975P-C).", "Our DFT code, HSE06 single point with band energies (8 atoms, 128 k-points, bands at 1 k-point): 24 s on 16 vCPUs (AMD EPYC).", "Our DFT code, r²SCAN single point with band energies (8 atoms, 128 k-points, bands at 4 k-points): 4 s on 4 vCPUs (Intel Xeon 6975P-C).", "Our DFT code, r²SCAN DFPT Γ-point phonons, permittivity and Born charges with their ground state (8 atoms, 144 k-points, further k-points of its own for the field's response): 68 s on 4 vCPUs (Intel Xeon 6975P-C).", "pydefect, finite-size charge corrections, 8 runs: 2 to 3 s each on 4 vCPUs, summing to 17 s.", "Its runs, timed or not, include those on the perfect crystal, and the semilocal search for the defect's structures."]}}